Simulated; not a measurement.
{"material": "YC₂ on CdSe(10-10)", "family": "metallic compounds on III–V and II–VI semiconductors", "design": {"semiconductor": "CdSe", "face": "(10-10)", "contact": "YC2"}, "name": "YC₂ on CdSe(10-10)", "semiconductor": "CdSe", "semiconductor_face": "(10-10)", "contact": "YC2", "contact_structure": "relaxed from COD 1532420", "contact_space_group": "I4/mmm", "spin": "none, so any magnetic order is left out", "terminating_element": null, "segregated_element": null, "method": "Periodic cells of alternating semiconductor and contact, each with two interfaces and its own orientation of the contact, which takes the strain. The learned potential PET-MAD chose each cell's endings and arrangement. Our DFT code then relaxed all but the semiconductor's middle in r²SCAN (PAW, 480 eV). A barrier joins r²SCAN's Fermi level to the bulk's HSE06 band edges through the electrostatic potential in that middle, with spin–orbit coupling in the valence edge. It and the interface energy are means of the cell's two interfaces. The interface energy is against the bulk semiconductor and the strained contact, whose strain energy is the learned potential's, at the chemical potentials given, which are in the middle of any range that is left free, and against the pure element for any added atoms. That with no reservoir has each cell at the potentials that favour it least, of those that the two crystals allow. A relaxation has settled once its forces are under 0.12 eV/Å and the next step promises under 0.03 eV, or once they are under 0.35 eV/Å and two steps have gained under 0.03 eV.", "check_against_measurements": {"summary": "This method failed its comparison with measurements on such contacts. Against 47 published barriers of cleanly laid contacts on III–V crystals, nearly all pure metals and two on an antimony-covered face, it was 0.30 eV off (root mean square), and 0.19 eV too low on average. The difference between two contacts on one crystal was 0.22 eV off, which is worse than the 0.17 eV of predicting none, though the difference between two semiconductors under one metal did beat that. These compounds, the ordered alloys and interface energies are unchecked. So these values are this method's, and aren't known to be a real contact's.", "properties": {}}, "notes": ["every interface is clean and at 0 K; the search lets the outer 3 to 4 Å of each crystal mix, which for a reactive metal can take up most or all of the contact, as that may be only 11 Å thick", "the search is short and can miss the lowest arrangement, and the barriers have no image lowering or band bending", "the k-mesh is shifted to leave out the zone's centre, so states at a band's very edge aren't sampled; a negative barrier means that the Fermi level lies in the band, and its size is rough", "VASP supplied the band edges' small steps from the k-mesh to the true extrema, and the spin–orbit shift", "the comparison with measurements above has no II–VI crystal; in a separate one, electron barriers on ZnS, ZnTe and CdTe were nearly 0.4 eV too low"], "caution": "Some of these results are doubtful; see the notes after them.", "electron_barrier_eV": -0.42, "hole_barrier_eV": 1.83, "hse06_band_gap_eV": 1.41, "interface_energy_J_per_m2": 0.16, "interface_energy_with_no_reservoir_J_per_m2": 0.54, "values_are": "means over the cells", "cells_without_a_result": 0, "barrier_standard_error_eV": 0.08, "barrier_standard_error_is": "from the 0.14 eV by which such a contact's cells usually scatter", "chemical_potentials_against_the_elements_eV": {"Cd": -0.76, "Se": -0.76, "Y": -0.67, "C": -0.34}, "cells": [{"contact_face": "(100)", "contact_strains_percent": [3.5, -1.8], "area_angstrom2": 92.4, "formula": "C47Cd38Se39Y29", "electron_barrier_eV": -0.4, "hole_barrier_eV": 1.81, "interface_energy_J_per_m2": -0.05, "rough_electron_barriers_at_the_semiconductors_upper_and_lower_faces_from_the_field_in_its_middle_eV": [-0.28, -0.51], "depth_of_the_deepest_atom_whose_bonding_differs_from_the_bulks_angstrom": 3.4, "k_mesh": [4, 2, 1], "largest_force_eV_per_angstrom": 0.053, "relaxation_settled": true, "thickest_mixed_layer_angstrom": 1.8, "contact_atoms": 76, "contact_atoms_over_3.6_angstrom_from_the_semiconductors": 53, "structure_from_the_learned_potential": {"lattice_angstrom": [[0.0, 7.089, 0.0], [-13.038, 0.0, 0.0], [5.69, 3.453, 36.331]], "species": ["Y", "Y", "Y", "C", "Y", "C", "C", "C", "C", "C", "C", "C", "C", "Y", "Y", "Y", "C", "Y", "C", "Se", "Se", "Cd", "Cd", "Se", "Se", "Se", "Se", "Cd", "Cd", "Cd", "Cd", "Se", "Cd", "Cd", "Se", "Se", "Cd", "Se", "Cd", "Se", "Cd", "Se", "Cd", "Se", "Cd", "Se", "Cd", "Se", "Cd", "Se", "Cd", "Se", "Cd", "Se", "Cd", "Se", "Cd", "Se", "Cd", "Se", "Cd", "Se", "Cd", "Se", "Cd", "Se", "Cd", "Se", "Cd", "Se", "Cd", "Se", "Cd", "Se", "Cd", "Se", "Cd", "Se", "Cd", "Se", "Cd", "Se", "Cd", "Se", "Cd", "Se", "Cd", "Se", "Cd", "Se", "Cd", "Y", "Se", "Cd", "Se", "Cd", "C", "Se", "Y", "C", "C", "Y", "Y", "C", "Y", "C", "C", "C", "C", "C", "Y", "C", "C", "Y", "C", "Y", "Y", "C", "C", "C", "C", "C", "C", "C", "C", "Y", "Y", "Y", "Y", "C", "C", "C", "C", "C", "C", "C", "C", "Y", "Y", "Y", "Y", "C", "C", "C", "C", "C", "C", "C", "C", "Y", "Y", "Y", "Y"], "cartesian_positions_angstrom": [[-4.291, 4.179, -14.919], [-7.474, 2.478, -14.946], [-0.912, 5.968, -14.908], [-8.813, 4.567, -14.952], [-10.796, 0.678, -14.914], [-9.508, 5.658, -14.939], [-12.78, 3.851, -14.9], [-6.228, 0.334, -14.891], [-12.053, 2.772, -14.891], [-5.512, 6.339, -14.855], [-2.936, 2.076, -14.816], [-2.248, 0.98, -14.794], [-12.301, 6.89, -13.246], [-11.071, 4.647, -13.214], [-7.621, 6.102, -13.157], [-0.592, 1.869, -13.122], [-5.556, 2.849, -13.051], [-4.321, 0.705, -13.01], [-6.268, 3.903, -13.003], [-9.036, 1.606, -12.882], [-2.826, 5.114, -12.738], [-0.547, 6.165, -11.557], [-10.853, 0.351, -11.343], [-12.732, 3.654, -11.127], [-9.276, 5.028, -11.13], [-6.064, -0.035, -10.959], [-2.393, 1.038, -10.844], [-6.579, 4.354, -10.751], [-2.4, 3.646, -10.498], [-10.593, 2.702, -9.769], [-10.841, 0.071, -8.47], [-6.506, 4.256, -8.184], [-6.522, 6.961, -8.234], [-2.192, 0.129, -8.143], [-2.224, 4.532, -8.1], [-10.839, 4.493, -7.874], [-8.658, 3.424, -6.803], [-8.67, 0.78, -6.97], [-4.34, 3.503, -6.843], [-4.402, 0.86, -6.95], [-13.061, 3.509, -6.859], [-13.008, 0.86, -6.966], [-4.346, 7.088, -4.391], [-4.346, 4.424, -4.391], [-13.038, 7.088, -4.391], [-13.038, 4.424, -4.391], [-8.692, 7.088, -4.391], [-8.692, 4.424, -4.391], [-6.519, 3.544, -3.136], [-6.519, 0.879, -3.136], [-2.173, 3.544, -3.136], [-2.173, 0.879, -3.136], [-10.865, 3.544, -3.136], [-10.865, 0.879, -3.136], [-2.173, 7.088, -0.627], [-2.173, 4.424, -0.627], [-10.865, 7.088, -0.627], [-10.865, 4.424, -0.627], [-6.519, 7.088, -0.627], [-6.519, 4.424, -0.627], [-4.346, 3.544, 0.627], [-4.346, 0.879, 0.627], [-13.038, 3.544, 0.627], [-13.038, 0.879, 0.627], [-8.692, 3.544, 0.627], [-8.692, 0.879, 0.627], [-13.038, 7.088, 3.136], [-13.038, 4.424, 3.136], [-8.692, 7.088, 3.136], [-8.692, 4.424, 3.136], [-4.346, 7.088, 3.136], [-4.346, 4.424, 3.136], [-2.173, 3.544, 4.391], [-2.173, 0.879, 4.391], [-10.865, 3.544, 4.391], [-10.865, 0.879, 4.391], [-6.519, 3.544, 4.391], [-6.519, 0.879, 4.391], [-10.866, 7.014, 6.898], [-10.943, 4.359, 6.847], [-6.285, 7.072, 6.869], [-6.48, 4.413, 6.936], [-2.191, 7.124, 6.832], [-2.231, 4.397, 6.989], [-13.048, 3.168, 7.852], [-8.601, 1.076, 7.837], [-8.722, 3.728, 8.185], [-0.017, 0.554, 8.327], [-4.313, 3.552, 8.523], [-4.176, 0.779, 8.531], [-7.598, 0.15, 10.009], [-2.492, 5.837, 10.102], [-9.782, 5.065, 10.262], [-5.578, 5.158, 10.333], [-0.408, 3.968, 10.37], [-12.98, 0.352, 11.187], [-10.92, 1.217, 11.648], [-6.76, 3.178, 11.955], [-11.31, 3.694, 12.193], [-3.884, 5.856, 12.195], [-3.154, 4.76, 12.273], [-5.292, 0.652, 12.356], [-1.97, 2.76, 12.365], [-9.964, 1.459, 12.437], [-8.251, 5.642, 12.483], [-3.858, 2.034, 13.972], [-10.367, 5.499, 14.019], [-12.869, 2.716, 13.999], [-3.09, 0.984, 14.012], [-0.469, 3.859, 14.001], [-5.007, 4.236, 13.999], [-9.666, 4.386, 14.059], [-7.096, 0.229, 14.103], [-1.83, 5.971, 14.053], [-6.376, 6.212, 14.121], [-8.37, 2.281, 14.144], [-11.57, 0.572, 14.185], [-3.756, 5.573, 15.904], [-0.532, 0.241, 15.912], [-7.058, 3.774, 15.932], [-10.339, 1.996, 15.967], [-3.066, 4.477, 15.886], [-12.881, 6.232, 15.937], [-6.338, 2.708, 15.921], [-9.649, 0.896, 15.973], [-1.795, 2.356, 15.877], [-11.611, 4.116, 15.868], [-5.074, 0.569, 15.873], [-8.365, 5.896, 15.928], [-3.779, 2.015, 17.716], [-0.53, 3.777, 17.735], [-7.066, 0.224, 17.743], [-10.33, 5.536, 17.768], [-3.083, 0.93, 17.728], [-12.869, 2.692, 17.752], [-6.36, 6.233, 17.733], [-9.633, 4.451, 17.766], [-1.798, 5.901, 17.726], [-11.605, 0.569, 17.774], [-5.064, 4.127, 17.721], [-8.362, 2.334, 17.766], [-3.78, 5.551, 19.545], [-0.525, 0.239, 19.565], [-7.064, 3.773, 19.538], [-10.318, 2.002, 19.618], [-3.08, 4.468, 19.556], [-12.872, 6.226, 19.58], [-6.362, 2.685, 19.526], [-9.631, 0.906, 19.609], [-1.794, 2.352, 19.558], [-11.599, 4.112, 19.607], [-5.081, 0.568, 19.548], [-8.348, 5.89, 19.61]]}, "structure_relaxed_in_r2scan": {"lattice_angstrom": [[0.0, 7.089, 0.0], [-13.038, 0.0, 0.0], [5.731, 3.422, 36.328]], "species": ["Y", "Y", "Y", "C", "Y", "C", "C", "C", "C", "C", "C", "C", "C", "Y", "Y", "Y", "C", "Y", "C", "Se", "Se", "Cd", "Cd", "Se", "Se", "Se", "Se", "Cd", "Cd", "Cd", "Cd", "Se", "Cd", "Cd", "Se", "Se", "Cd", "Se", "Cd", "Se", "Cd", "Se", "Cd", "Se", "Cd", "Se", "Cd", "Se", "Cd", "Se", "Cd", "Se", "Cd", "Se", "Cd", "Se", "Cd", "Se", "Cd", "Se", "Cd", "Se", "Cd", "Se", "Cd", "Se", "Cd", "Se", "Cd", "Se", "Cd", "Se", "Cd", "Se", "Cd", "Se", "Cd", "Se", "Cd", "Se", "Cd", "Se", "Cd", "Se", "Cd", "Se", "Cd", "Se", "Cd", "Se", "Cd", "Y", "Se", "Cd", "Se", "Cd", "C", "Se", "Y", "C", "C", "Y", "Y", "C", "Y", "C", "C", "C", "C", "C", "Y", "C", "C", "Y", "C", "Y", "Y", "C", "C", "C", "C", "C", "C", "C", "C", "Y", "Y", "Y", "Y", "C", "C", "C", "C", "C", "C", "C", "C", "Y", "Y", "Y", "Y", "C", "C", "C", "C", "C", "C", "C", "C", "Y", "Y", "Y", "Y"], "cartesian_positions_angstrom": [[-4.303, 4.177, -14.886], [-7.48, 2.483, -14.919], [-0.938, 5.949, -14.901], [-8.827, 4.543, -14.936], [-10.806, 0.669, -14.9], [-9.512, 5.65, -14.908], [-12.778, 3.862, -14.892], [-6.244, 0.341, -14.879], [-12.056, 2.767, -14.858], [-5.519, 6.342, -14.83], [-2.979, 2.077, -14.82], [-2.264, 0.99, -14.749], [-12.321, 6.868, -13.203], [-11.091, 4.648, -13.2], [-7.601, 6.057, -13.17], [-0.569, 1.83, -13.119], [-5.563, 2.806, -13.017], [-4.317, 0.711, -13.031], [-6.254, 3.882, -13.015], [-9.038, 1.577, -12.824], [-2.856, 5.124, -12.67], [-0.578, 6.129, -11.543], [-10.883, 0.334, -11.358], [-12.727, 3.609, -11.105], [-9.271, 5.007, -11.082], [-6.053, -0.065, -10.925], [-2.399, 1.026, -10.798], [-6.524, 4.33, -10.77], [-2.4, 3.633, -10.486], [-10.516, 2.749, -9.818], [-10.783, 0.116, -8.487], [-6.512, 4.274, -8.173], [-6.5, 6.993, -8.279], [-2.192, 0.148, -8.171], [-2.227, 4.544, -8.071], [-10.853, 4.525, -7.859], [-8.669, 3.449, -6.83], [-8.636, 0.796, -6.962], [-4.354, 3.509, -6.857], [-4.394, 0.862, -6.927], [-13.071, 3.508, -6.88], [-12.997, 0.86, -6.965], [-4.346, 7.088, -4.391], [-4.346, 4.424, -4.391], [-13.038, 7.088, -4.391], [-13.038, 4.424, -4.391], [-8.692, 7.088, -4.391], [-8.692, 4.424, -4.391], [-6.519, 3.544, -3.136], [-6.519, 0.879, -3.136], [-2.173, 3.544, -3.136], [-2.173, 0.879, -3.136], [-10.865, 3.544, -3.136], [-10.865, 0.879, -3.136], [-2.173, 7.088, -0.627], [-2.173, 4.424, -0.627], [-10.865, 7.088, -0.627], [-10.865, 4.424, -0.627], [-6.519, 7.088, -0.627], [-6.519, 4.424, -0.627], [-4.346, 3.544, 0.627], [-4.346, 0.879, 0.627], [-13.038, 3.544, 0.627], [-13.038, 0.879, 0.627], [-8.692, 3.544, 0.627], [-8.692, 0.879, 0.627], [-13.038, 7.088, 3.136], [-13.038, 4.424, 3.136], [-8.692, 7.088, 3.136], [-8.692, 4.424, 3.136], [-4.346, 7.088, 3.136], [-4.346, 4.424, 3.136], [-2.173, 3.544, 4.391], [-2.173, 0.879, 4.391], [-10.865, 3.544, 4.391], [-10.865, 0.879, 4.391], [-6.519, 3.544, 4.391], [-6.519, 0.879, 4.391], [-10.877, 7.05, 6.934], [-10.959, 4.396, 6.82], [-6.301, 7.073, 6.903], [-6.5, 4.415, 6.912], [-2.201, 7.087, 6.846], [-2.262, 4.381, 6.939], [-13.067, 3.226, 7.853], [-8.611, 1.104, 7.818], [-8.748, 3.753, 8.182], [-0.037, 0.606, 8.292], [-4.345, 3.515, 8.533], [-4.203, 0.754, 8.517], [-7.72, 0.254, 10.092], [-2.524, 5.816, 10.171], [-9.778, 5.094, 10.253], [-5.588, 5.151, 10.362], [-0.394, 3.987, 10.364], [-12.98, 0.415, 11.156], [-10.934, 1.316, 11.672], [-6.743, 3.163, 11.968], [-11.352, 3.756, 12.239], [-3.897, 5.84, 12.215], [-3.141, 4.732, 12.282], [-5.252, 0.628, 12.265], [-1.938, 2.781, 12.386], [-9.956, 1.506, 12.446], [-8.208, 5.566, 12.463], [-3.877, 2.023, 13.967], [-10.344, 5.539, 14.039], [-12.872, 2.739, 14.039], [-3.08, 1.011, 14.056], [-0.507, 3.88, 14.05], [-4.967, 4.262, 13.96], [-9.66, 4.409, 14.067], [-7.051, 0.241, 14.089], [-1.865, 5.938, 14.08], [-6.361, 6.222, 14.092], [-8.376, 2.304, 14.157], [-11.583, 0.617, 14.202], [-3.76, 5.583, 15.904], [-0.542, 0.238, 15.91], [-7.038, 3.793, 15.929], [-10.335, 2.012, 15.966], [-3.08, 4.465, 15.898], [-12.874, 6.247, 15.951], [-6.335, 2.719, 15.918], [-9.629, 0.919, 15.984], [-1.776, 2.391, 15.892], [-11.619, 4.11, 15.838], [-5.052, 0.564, 15.894], [-8.395, 5.903, 15.906], [-3.778, 2.005, 17.746], [-0.513, 3.787, 17.765], [-7.059, 0.211, 17.75], [-10.326, 5.526, 17.771], [-3.076, 0.926, 17.756], [-12.865, 2.696, 17.769], [-6.358, 6.22, 17.759], [-9.622, 4.454, 17.774], [-1.811, 5.893, 17.72], [-11.576, 0.588, 17.803], [-5.044, 4.13, 17.7], [-8.335, 2.319, 17.785], [-3.77, 5.537, 19.559], [-0.509, 0.227, 19.58], [-7.048, 3.76, 19.563], [-10.292, 1.996, 19.638], [-3.071, 4.454, 19.569], [-12.851, 6.222, 19.602], [-6.344, 2.674, 19.545], [-9.611, 0.891, 19.638], [-1.781, 2.339, 19.61], [-11.589, 4.093, 19.643], [-5.074, 0.546, 19.616], [-8.339, 5.883, 19.68]]}}, {"contact_face": "(103)", "contact_strains_percent": [0.9, -1.5], "area_angstrom2": 92.4, "formula": "C51Cd42Se43Y30", "electron_barrier_eV": -0.54, "hole_barrier_eV": 1.95, "interface_energy_J_per_m2": 0.25, "rough_electron_barriers_at_the_semiconductors_upper_and_lower_faces_from_the_field_in_its_middle_eV": [-0.6, -0.47], "depth_of_the_deepest_atom_whose_bonding_differs_from_the_bulks_angstrom": 4.2, "k_mesh": [4, 2, 1], "largest_force_eV_per_angstrom": 0.062, "relaxation_settled": true, "thickest_mixed_layer_angstrom": 0.6, "contact_atoms": 81, "contact_atoms_over_3.6_angstrom_from_the_semiconductors": 50, "structure_from_the_learned_potential": {"lattice_angstrom": [[4.346, 7.089, 0.0], [-8.692, 7.089, 0.0], [-0.738, 5.262, 40.014]], "species": ["C", "C", "C", "C", "Y", "Y", "Y", "Y", "C", "C", "C", "C", "C", "C", "C", "C", "Y", "C", "Y", "Y", "Se", "Se", "Se", "Y", "Cd", "Cd", "Se", "Cd", "Se", "Se", "Se", "Cd", "Cd", "Cd", "Cd", "Se", "Cd", "Se", "Cd", "Se", "Cd", "Se", "Cd", "Se", "Cd", "Se", "Cd", "Se", "Cd", "Se", "Cd", "Se", "Cd", "Se", "Cd", "Se", "Cd", "Se", "Cd", "Se", "Cd", "Se", "Cd", "Se", "Cd", "Se", "Cd", "Se", "Cd", "Se", "Cd", "Se", "Cd", "Se", "Cd", "Se", "Cd", "Se", "Cd", "Se", "Cd", "Se", "Cd", "Se", "Cd", "Se", "Cd", "Se", "Cd", "Se", "Cd", "Se", "Cd", "Se", "Cd", "Cd", "Se", "Cd", "Se", "Se", "Cd", "Se", "Se", "Y", "Y", "Cd", "Se", "Cd", "C", "Y", "Y", "Y", "Y", "C", "C", "C", "C", "C", "C", "C", "C", "C", "Y", "Y", "Y", "Y", "C", "C", "C", "C", "C", "C", "C", "C", "Y", "Y", "Y", "Y", "C", "C", "C", "C", "C", "C", "C", "C", "Y", "Y", "Y", "Y", "C", "C", "C", "C", "C", "C", "C", "C", "Y", "Y", "Y", "Y", "C", "C", "C", "C"], "cartesian_positions_angstrom": [[-2.134, 11.723, -16.665], [0.044, 4.659, -16.552], [-7.557, 8.168, -16.538], [-1.277, 8.622, -16.041], [-4.438, 12.925, -16.338], [-3.58, 9.476, -16.254], [-2.216, 6.002, -16.195], [-1.248, 2.297, -16.121], [-5.776, 10.658, -15.788], [-3.189, 3.863, -15.707], [-4.572, 7.097, -15.626], [2.297, 7.033, -15.618], [-1.492, 9.306, -14.944], [-3.353, 3.077, -14.727], [1.593, 7.519, -14.686], [-5.21, 10.716, -14.615], [-5.366, 4.65, -14.581], [-4.299, 7.236, -14.384], [1.114, 5.006, -14.513], [-6.559, 8.495, -14.474], [-3.318, 13.19, -13.608], [-1.219, 6.052, -13.498], [-0.068, 2.706, -13.402], [0.033, 8.563, -13.143], [-4.449, 11.023, -12.602], [-3.684, 6.873, -12.204], [-4.594, 4.257, -11.785], [0.163, 0.739, -11.571], [2.023, 7.718, -10.847], [-1.927, 8.064, -10.705], [-6.111, 7.8, -10.647], [-2.627, 10.624, -10.534], [-2.676, 3.168, -10.326], [-5.693, 10.378, -10.317], [-2.156, 7.157, -8.237], [-2.165, 4.442, -8.162], [2.146, 7.028, -8.209], [2.141, 4.365, -8.133], [-6.484, 7.037, -8.111], [-2.202, 11.48, -8.088], [0.01, 10.608, -6.861], [0.02, 7.947, -6.93], [-4.363, 10.603, -6.831], [-4.311, 7.946, -6.911], [-0.04, 3.459, -6.853], [-0.022, 0.82, -6.967], [0.0, 7.088, -4.391], [0.0, 4.424, -4.391], [-4.346, 7.088, -4.391], [-4.346, 4.424, -4.391], [-4.346, 14.177, -4.391], [-4.346, 11.513, -4.391], [-2.173, 3.544, -3.136], [2.173, 7.968, -3.136], [-2.173, 10.633, -3.136], [-2.173, 7.968, -3.136], [-6.519, 10.633, -3.136], [-6.519, 7.968, -3.136], [2.173, 7.088, -0.627], [2.173, 4.424, -0.627], [-2.173, 7.088, -0.627], [-2.173, 4.424, -0.627], [-6.519, 7.088, -0.627], [-2.173, 11.513, -0.627], [0.0, 3.544, 0.627], [0.0, 0.879, 0.627], [0.0, 10.633, 0.627], [0.0, 7.968, 0.627], [-4.346, 10.633, 0.627], [-4.346, 7.968, 0.627], [-4.346, 14.177, 3.136], [-4.346, 11.513, 3.136], [0.0, 7.088, 3.136], [0.0, 4.424, 3.136], [-4.346, 7.088, 3.136], [-4.346, 4.424, 3.136], [-6.519, 10.633, 4.391], [-6.519, 7.968, 4.391], [-2.173, 3.544, 4.391], [2.173, 7.968, 4.391], [-2.173, 10.633, 4.391], [-2.173, 7.968, 4.391], [-6.467, 7.085, 6.849], [-2.102, 11.494, 6.884], [1.995, 7.039, 6.849], [2.176, 4.396, 6.928], [-2.226, 7.101, 6.884], [-2.088, 4.386, 7.026], [0.047, 10.259, 7.692], [-0.069, 0.896, 7.931], [-4.313, 10.544, 7.996], [-4.386, 7.925, 8.21], [0.129, 3.504, 8.35], [-0.063, 7.757, 8.368], [-8.594, 6.925, 10.208], [-1.316, 6.032, 10.368], [-3.661, 11.461, 10.434], [-3.865, 6.858, 10.71], [0.443, 4.084, 10.989], [-6.359, 7.978, 11.804], [-5.659, 10.699, 11.999], [-0.22, 10.706, 12.384], [2.846, 6.997, 12.507], [-3.22, 12.727, 13.042], [-0.039, 2.249, 13.256], [-2.501, 9.805, 13.402], [-3.007, 7.203, 13.65], [-1.234, 5.027, 13.705], [-4.397, 10.904, 14.052], [0.834, 8.59, 14.062], [-5.238, 8.696, 14.778], [2.518, 5.037, 14.951], [-4.258, 5.058, 14.945], [0.166, 6.475, 15.052], [-6.549, 6.242, 15.092], [1.226, 2.758, 15.105], [-1.197, 9.724, 15.306], [-1.466, 1.842, 15.226], [-5.915, 6.454, 16.238], [0.643, 6.433, 16.245], [-0.331, 9.915, 16.224], [1.757, 2.935, 16.299], [-2.901, 11.249, 16.582], [-0.495, 4.1, 16.684], [-8.074, 7.734, 16.729], [-1.686, 7.626, 16.657], [-1.622, 1.842, 16.528], [-4.031, 8.909, 16.857], [-2.925, 5.338, 16.869], [-5.08, 12.54, 16.991], [-3.492, 9.05, 18.024], [-4.501, 12.662, 18.154], [-1.481, 1.928, 17.851], [-2.352, 5.511, 18.026], [1.802, 6.772, 18.409], [-3.606, 3.232, 18.391], [-4.734, 6.744, 18.349], [-5.822, 10.322, 18.408], [-7.052, 8.041, 18.838], [0.533, 4.438, 18.803], [-0.581, 8.007, 18.722], [-1.682, 11.514, 18.68], [-6.46, 8.146, 19.982], [1.127, 4.622, 19.935], [-0.008, 8.171, 19.868], [-5.465, 4.63, 19.833], [-1.269, 5.843, 20.182], [-2.366, 9.392, 20.171], [-3.387, 12.968, 20.264], [-0.273, 2.27, 20.084], [2.888, 7.092, 20.513], [-2.552, 3.529, 20.505], [-3.595, 7.086, 20.559], [-4.69, 10.627, 20.573], [3.46, 7.206, 21.664], [-1.994, 3.702, 21.652], [-3.09, 7.236, 21.738], [-4.12, 10.868, 21.7], [-4.353, 4.933, 21.949], [-5.402, 8.459, 22.109], [2.236, 4.964, 22.063], [1.09, 8.48, 22.038], [-0.169, 6.18, 22.314], [-1.258, 9.71, 22.314], [-6.32, 6.217, 22.763], [0.872, 2.593, 22.217]]}, "structure_relaxed_in_r2scan": {"lattice_angstrom": [[4.346, 7.089, 0.0], [-8.692, 7.089, 0.0], [-0.741, 5.245, 40.014]], "species": ["C", "C", "C", "C", "Y", "Y", "Y", "Y", "C", "C", "C", "C", "C", "C", "C", "C", "Y", "C", "Y", "Y", "Se", "Se", "Se", "Y", "Cd", "Cd", "Se", "Cd", "Se", "Se", "Se", "Cd", "Cd", "Cd", "Cd", "Se", "Cd", "Se", "Cd", "Se", "Cd", "Se", "Cd", "Se", "Cd", "Se", "Cd", "Se", "Cd", "Se", "Cd", "Se", "Cd", "Se", "Cd", "Se", "Cd", "Se", "Cd", "Se", "Cd", "Se", "Cd", "Se", "Cd", "Se", "Cd", "Se", "Cd", "Se", "Cd", "Se", "Cd", "Se", "Cd", "Se", "Cd", "Se", "Cd", "Se", "Cd", "Se", "Cd", "Se", "Cd", "Se", "Cd", "Se", "Cd", "Se", "Cd", "Se", "Cd", "Se", "Cd", "Cd", "Se", "Cd", "Se", "Se", "Cd", "Se", "Se", "Y", "Y", "Cd", "Se", "Cd", "C", "Y", "Y", "Y", "Y", "C", "C", "C", "C", "C", "C", "C", "C", "C", "Y", "Y", "Y", "Y", "C", "C", "C", "C", "C", "C", "C", "C", "Y", "Y", "Y", "Y", "C", "C", "C", "C", "C", "C", "C", "C", "Y", "Y", "Y", "Y", "C", "C", "C", "C", "C", "C", "C", "C", "Y", "Y", "Y", "Y", "C", "C", "C", "C"], "cartesian_positions_angstrom": [[-2.143, 11.709, -16.639], [0.051, 4.638, -16.544], [-7.562, 8.177, -16.568], [-1.28, 8.604, -15.954], [-4.422, 12.925, -16.35], [-3.57, 9.458, -16.247], [-2.266, 5.989, -16.176], [-1.27, 2.299, -16.138], [-5.768, 10.689, -15.822], [-3.242, 3.825, -15.737], [-4.618, 7.084, -15.693], [2.289, 7.023, -15.611], [-1.516, 9.254, -14.846], [-3.337, 3.116, -14.687], [1.632, 7.517, -14.65], [-5.176, 10.671, -14.656], [-5.413, 4.59, -14.572], [-4.296, 7.151, -14.45], [1.152, 4.978, -14.506], [-6.538, 8.476, -14.537], [-3.308, 13.204, -13.589], [-1.148, 6.038, -13.45], [-0.055, 2.693, -13.41], [0.082, 8.567, -13.122], [-4.573, 11.109, -12.621], [-3.594, 6.801, -12.322], [-4.598, 4.282, -11.737], [0.19, 0.742, -11.623], [2.065, 7.757, -10.796], [-1.972, 8.101, -10.722], [-6.108, 7.84, -10.606], [-2.671, 10.668, -10.581], [-2.58, 3.241, -10.428], [-5.777, 10.431, -10.345], [-2.156, 7.162, -8.29], [-2.16, 4.451, -8.168], [2.139, 7.071, -8.209], [2.153, 4.406, -8.09], [-6.49, 7.058, -8.126], [-2.22, 11.496, -8.082], [-0.005, 10.626, -6.902], [0.001, 7.958, -6.912], [-4.362, 10.585, -6.845], [-4.3, 7.933, -6.891], [-0.032, 3.48, -6.882], [-0.021, 0.838, -6.934], [0.0, 7.088, -4.391], [0.0, 4.424, -4.391], [-4.346, 7.088, -4.391], [-4.346, 4.424, -4.391], [-4.346, 14.177, -4.391], [-4.346, 11.513, -4.391], [-2.173, 3.544, -3.136], [2.173, 7.968, -3.136], [-2.173, 10.633, -3.136], [-2.173, 7.968, -3.136], [-6.519, 10.633, -3.136], [-6.519, 7.968, -3.136], [2.173, 7.088, -0.627], [2.173, 4.424, -0.627], [-2.173, 7.088, -0.627], [-2.173, 4.424, -0.627], [-6.519, 7.088, -0.627], [-2.173, 11.513, -0.627], [0.0, 3.544, 0.627], [0.0, 0.879, 0.627], [0.0, 10.633, 0.627], [0.0, 7.968, 0.627], [-4.346, 10.633, 0.627], [-4.346, 7.968, 0.627], [-4.346, 14.177, 3.136], [-4.346, 11.513, 3.136], [0.0, 7.088, 3.136], [0.0, 4.424, 3.136], [-4.346, 7.088, 3.136], [-4.346, 4.424, 3.136], [-6.519, 10.633, 4.391], [-6.519, 7.968, 4.391], [-2.173, 3.544, 4.391], [2.173, 7.968, 4.391], [-2.173, 10.633, 4.391], [-2.173, 7.968, 4.391], [-6.468, 7.094, 6.884], [-2.117, 11.502, 6.864], [1.978, 7.047, 6.885], [2.17, 4.4, 6.91], [-2.238, 7.115, 6.919], [-2.083, 4.395, 6.994], [0.043, 10.298, 7.701], [-0.078, 0.91, 7.914], [-4.331, 10.534, 8.034], [-4.391, 7.913, 8.238], [0.133, 3.51, 8.383], [-0.079, 7.801, 8.359], [-8.61, 6.988, 10.245], [-1.495, 5.89, 10.269], [-3.629, 11.526, 10.38], [-4.028, 6.728, 10.842], [0.452, 4.133, 10.986], [-6.378, 7.999, 11.763], [-5.616, 10.704, 11.977], [-0.269, 10.795, 12.339], [2.841, 7.029, 12.487], [-3.176, 12.734, 13.06], [-0.049, 2.285, 13.281], [-2.498, 9.808, 13.428], [-3.049, 7.216, 13.492], [-1.184, 5.142, 13.624], [-4.397, 10.916, 13.996], [0.828, 8.61, 14.026], [-5.254, 8.741, 14.794], [2.546, 5.066, 14.953], [-4.25, 5.057, 14.95], [0.142, 6.528, 15.061], [-6.506, 6.262, 15.095], [1.245, 2.827, 15.096], [-1.126, 9.735, 15.292], [-1.484, 1.879, 15.217], [-5.894, 6.441, 16.259], [0.66, 6.396, 16.24], [-0.38, 9.96, 16.312], [1.767, 2.929, 16.313], [-2.818, 11.267, 16.681], [-0.513, 4.069, 16.615], [-8.074, 7.74, 16.704], [-1.62, 7.634, 16.659], [-1.632, 1.84, 16.521], [-4.01, 8.916, 16.853], [-2.902, 5.352, 16.851], [-5.064, 12.536, 16.99], [-3.475, 9.042, 18.023], [-4.492, 12.646, 18.166], [-1.488, 1.909, 17.846], [-2.342, 5.504, 18.021], [1.827, 6.76, 18.385], [-3.602, 3.248, 18.396], [-4.718, 6.721, 18.341], [-5.806, 10.317, 18.382], [-7.034, 8.033, 18.82], [0.526, 4.424, 18.765], [-0.556, 7.981, 18.736], [-1.662, 11.521, 18.739], [-6.474, 8.129, 19.975], [1.102, 4.605, 19.898], [0.002, 8.162, 19.883], [-5.434, 4.625, 19.895], [-1.278, 5.844, 20.172], [-2.354, 9.399, 20.196], [-3.388, 12.935, 20.247], [-0.264, 2.254, 20.15], [2.886, 7.069, 20.515], [-2.536, 3.51, 20.513], [-3.605, 7.095, 20.541], [-4.703, 10.624, 20.582], [3.472, 7.206, 21.658], [-1.991, 3.688, 21.66], [-3.096, 7.235, 21.719], [-4.104, 10.864, 21.693], [-4.359, 4.915, 22.009], [-5.424, 8.462, 22.136], [2.228, 4.956, 22.061], [1.076, 8.466, 22.069], [-0.188, 6.159, 22.289], [-1.259, 9.695, 22.321], [-6.302, 6.202, 22.837], [0.887, 2.589, 22.212]]}}, {"contact_face": "(001)", "contact_strains_percent": [1.3, -3.5], "area_angstrom2": 92.4, "formula": "C64Cd40Se42Y37", "electron_barrier_eV": -0.32, "hole_barrier_eV": 1.73, "interface_energy_J_per_m2": 0.27, "rough_electron_barriers_at_the_semiconductors_upper_and_lower_faces_from_the_field_in_its_middle_eV": [-0.2, -0.43], "depth_of_the_deepest_atom_whose_bonding_differs_from_the_bulks_angstrom": 4.2, "k_mesh": [4, 2, 1], "largest_force_eV_per_angstrom": 0.056, "relaxation_settled": true, "thickest_mixed_layer_angstrom": 2.6, "contact_atoms": 101, "contact_atoms_over_3.6_angstrom_from_the_semiconductors": 75, "structure_from_the_learned_potential": {"lattice_angstrom": [[4.346, 7.089, 0.0], [-8.692, 7.089, 0.0], [2.978, 2.238, 41.527]], "species": ["C", "C", "C", "C", "C", "C", "C", "C", "C", "C", "C", "C", "C", "Y", "Y", "Y", "Y", "Y", "Y", "Y", "C", "C", "C", "C", "C", "Cd", "Y", "Se", "Se", "Cd", "Se", "Se", "Cd", "Se", "Cd", "Se", "Cd", "Se", "Cd", "Se", "Se", "Cd", "Cd", "Cd", "Se", "Cd", "Se", "Cd", "Se", "Cd", "Se", "Cd", "Se", "Cd", "Se", "Cd", "Se", "Cd", "Se", "Cd", "Se", "Cd", "Se", "Cd", "Se", "Cd", "Se", "Cd", "Se", "Cd", "Se", "Cd", "Se", "Cd", "Se", "Cd", "Se", "Cd", "Se", "Cd", "Se", "Cd", "Se", "Cd", "Se", "Cd", "Se", "Cd", "Se", "Cd", "Se", "Cd", "Cd", "Cd", "Se", "Se", "Se", "Se", "Cd", "Se", "Y", "Cd", "Se", "Cd", "Cd", "Se", "Cd", "Se", "C", "C", "C", "C", "C", "Se", "Y", "Y", "Y", "Y", "Y", "Y", "Y", "C", "C", "C", "C", "C", "C", "C", "C", "C", "C", "C", "C", "C", "Y", "Y", "Y", "Y", "Y", "Y", "Y", "C", "C", "C", "C", "C", "C", "C", "C", "C", "C", "C", "C", "C", "C", "Y", "Y", "Y", "Y", "Y", "Y", "Y", "C", "C", "C", "C", "C", "C", "C", "C", "C", "C", "C", "C", "C", "C", "Y", "Y", "Y", "Y", "Y", "Y", "Y"], "cartesian_positions_angstrom": [[-3.931, 10.571, -17.189], [-0.242, 4.565, -17.16], [1.04, 9.463, -17.086], [-2.044, 7.486, -17.141], [2.847, 6.575, -17.182], [-7.032, 8.548, -17.186], [-5.198, 5.507, -17.143], [-3.34, 13.153, -15.308], [-4.514, 8.007, -15.254], [-2.715, 4.911, -15.279], [2.291, 4.006, -15.183], [-1.457, 10.077, -15.101], [-0.781, 1.988, -15.143], [-6.92, 8.798, -14.86], [-1.918, 7.72, -14.801], [2.76, 6.37, -14.827], [-3.918, 10.62, -14.8], [-5.202, 5.286, -14.769], [-0.042, 4.597, -14.763], [0.899, 9.47, -14.698], [0.437, 7.07, -14.334], [-2.418, 5.371, -14.135], [-7.48, 6.359, -14.085], [-4.496, 7.928, -13.981], [-0.758, 1.641, -13.919], [-8.56, 7.305, -12.086], [0.149, 6.857, -12.013], [-4.432, 11.55, -11.984], [-4.385, 4.341, -11.979], [-4.335, 7.054, -11.864], [0.093, 4.122, -11.842], [-2.123, 8.009, -10.79], [-2.26, 10.746, -10.703], [2.274, 7.956, -10.626], [-2.204, 3.553, -10.628], [-6.474, 7.902, -10.595], [-6.369, 10.54, -10.532], [-2.191, 11.448, -8.165], [-2.167, 7.109, -8.2], [-2.187, 4.441, -8.164], [2.179, 4.418, -8.104], [2.188, 7.072, -8.097], [-6.534, 7.006, -8.074], [-0.002, 10.631, -6.881], [-0.008, 7.966, -6.926], [-4.35, 10.6, -6.859], [-4.337, 7.941, -6.93], [-0.017, 3.553, -6.883], [0.005, 0.89, -6.895], [0.0, 7.088, -4.391], [0.0, 4.424, -4.391], [-4.346, 7.088, -4.391], [-4.346, 4.424, -4.391], [-4.346, 14.177, -4.391], [-4.346, 11.513, -4.391], [-2.173, 3.544, -3.136], [2.173, 7.968, -3.136], [-2.173, 10.633, -3.136], [-2.173, 7.968, -3.136], [-6.519, 10.633, -3.136], [-6.519, 7.968, -3.136], [2.173, 7.088, -0.627], [2.173, 4.424, -0.627], [-2.173, 7.088, -0.627], [-2.173, 4.424, -0.627], [-6.519, 7.088, -0.627], [-2.173, 11.513, -0.627], [0.0, 3.544, 0.627], [0.0, 0.879, 0.627], [0.0, 10.633, 0.627], [0.0, 7.968, 0.627], [-4.346, 10.633, 0.627], [-4.346, 7.968, 0.627], [-4.346, 14.177, 3.136], [-4.346, 11.513, 3.136], [0.0, 7.088, 3.136], [0.0, 4.424, 3.136], [-4.346, 7.088, 3.136], [-4.346, 4.424, 3.136], [-6.519, 10.633, 4.391], [-6.519, 7.968, 4.391], [-2.173, 3.544, 4.391], [2.173, 7.968, 4.391], [-2.173, 10.633, 4.391], [-2.173, 7.968, 4.391], [-6.546, 7.115, 6.905], [-2.112, 11.513, 6.883], [2.205, 7.094, 6.863], [2.157, 4.394, 6.948], [-2.139, 7.131, 6.9], [-2.129, 4.414, 6.94], [0.01, 3.122, 7.728], [-4.285, 10.597, 8.02], [0.038, 10.592, 8.13], [-4.337, 7.966, 8.151], [0.046, 7.891, 8.2], [-0.031, 0.629, 8.276], [-4.586, 5.133, 10.346], [0.187, 6.332, 10.414], [-4.233, 10.932, 10.75], [-4.507, 8.033, 11.05], [-0.628, 2.93, 11.44], [-7.157, 8.566, 11.374], [-4.26, 13.456, 11.475], [-2.274, 5.061, 11.562], [-1.776, 7.832, 11.578], [-1.755, 10.565, 11.585], [2.103, 7.625, 11.694], [-4.609, 8.095, 13.598], [-3.498, 13.137, 13.744], [-2.875, 5.131, 13.792], [-1.539, 10.388, 13.787], [-0.829, 2.408, 13.827], [2.121, 4.191, 13.932], [-7.199, 8.626, 14.395], [2.566, 6.844, 14.512], [-3.981, 10.681, 14.501], [-2.041, 7.735, 14.537], [-5.279, 5.678, 14.578], [0.833, 9.622, 14.619], [-0.4, 4.89, 14.666], [-4.678, 8.192, 14.886], [0.244, 7.235, 14.926], [-3.497, 13.265, 15.021], [-0.993, 2.206, 15.079], [-2.858, 5.168, 15.085], [-1.571, 10.278, 15.087], [-7.196, 8.779, 16.825], [-4.137, 10.769, 16.852], [-5.327, 5.712, 16.903], [-0.329, 4.674, 16.983], [2.732, 6.667, 16.909], [0.872, 9.754, 16.958], [-2.244, 7.733, 16.929], [-3.456, 13.296, 17.532], [-1.0, 2.135, 17.584], [-2.849, 5.2, 17.581], [-4.729, 8.244, 17.427], [2.117, 4.178, 17.674], [0.253, 7.226, 17.423], [-1.624, 10.266, 17.527], [2.752, 6.695, 18.2], [0.871, 9.775, 18.247], [-5.331, 5.708, 18.201], [-7.205, 8.746, 18.125], [-0.372, 4.664, 18.276], [-2.248, 7.726, 18.218], [-4.099, 10.781, 18.153], [-3.468, 13.303, 20.031], [-0.988, 2.144, 20.023], [-2.852, 5.201, 20.087], [-4.716, 8.24, 19.923], [2.118, 4.177, 20.034], [0.256, 7.223, 19.951], [-1.613, 10.259, 20.0], [-5.335, 5.702, 20.615], [-7.198, 8.752, 20.595], [-0.357, 4.68, 20.698], [-2.226, 7.731, 20.65], [-4.099, 10.766, 20.598], [2.738, 6.711, 20.638], [0.883, 9.749, 20.668], [-3.469, 13.303, 21.321], [-0.981, 2.163, 21.317], [-2.843, 5.196, 21.376], [-4.708, 8.232, 21.214], [2.123, 4.193, 21.33], [0.252, 7.213, 21.242], [-1.6, 10.263, 21.289], [-5.319, 5.712, 23.054], [-7.174, 8.777, 23.054], [-0.339, 4.69, 23.153], [-2.223, 7.748, 23.091], [-4.075, 10.753, 23.048], [2.733, 6.735, 23.08], [0.877, 9.726, 23.096], [-2.818, 5.196, 23.928], [-4.707, 8.234, 23.674], [2.159, 4.221, 23.767], [0.242, 7.2, 23.695], [-1.581, 10.276, 23.738], [-3.454, 13.33, 23.865], [-0.973, 2.171, 23.69]]}, "structure_relaxed_in_r2scan": {"lattice_angstrom": [[4.346, 7.089, 0.0], [-8.692, 7.089, 0.0], [2.989, 2.258, 41.529]], "species": ["C", "C", "C", "C", "C", "C", "C", "C", "C", "C", "C", "C", "C", "Y", "Y", "Y", "Y", "Y", "Y", "Y", "C", "C", "C", "C", "C", "Cd", "Y", "Se", "Se", "Cd", "Se", "Se", "Cd", "Se", "Cd", "Se", "Cd", "Se", "Cd", "Se", "Se", "Cd", "Cd", "Cd", "Se", "Cd", "Se", "Cd", "Se", "Cd", "Se", "Cd", "Se", "Cd", "Se", "Cd", "Se", "Cd", "Se", "Cd", "Se", "Cd", "Se", "Cd", "Se", "Cd", "Se", "Cd", "Se", "Cd", "Se", "Cd", "Se", "Cd", "Se", "Cd", "Se", "Cd", "Se", "Cd", "Se", "Cd", "Se", "Cd", "Se", "Cd", "Se", "Cd", "Se", "Cd", "Se", "Cd", "Cd", "Cd", "Se", "Se", "Se", "Se", "Cd", "Se", "Y", "Cd", "Se", "Cd", "Cd", "Se", "Cd", "Se", "C", "C", "C", "C", "C", "Se", "Y", "Y", "Y", "Y", "Y", "Y", "Y", "C", "C", "C", "C", "C", "C", "C", "C", "C", "C", "C", "C", "C", "Y", "Y", "Y", "Y", "Y", "Y", "Y", "C", "C", "C", "C", "C", "C", "C", "C", "C", "C", "C", "C", "C", "C", "Y", "Y", "Y", "Y", "Y", "Y", "Y", "C", "C", "C", "C", "C", "C", "C", "C", "C", "C", "C", "C", "C", "C", "Y", "Y", "Y", "Y", "Y", "Y", "Y"], "cartesian_positions_angstrom": [[-3.941, 10.548, -17.182], [-0.236, 4.539, -17.142], [1.023, 9.454, -17.095], [-2.05, 7.489, -17.156], [2.827, 6.547, -17.228], [-7.042, 8.544, -17.199], [-5.206, 5.49, -17.173], [-3.336, 13.126, -15.36], [-4.507, 7.996, -15.271], [-2.689, 4.924, -15.341], [2.301, 3.99, -15.128], [-1.466, 10.059, -15.069], [-0.82, 1.963, -15.132], [-6.911, 8.758, -14.882], [-1.918, 7.676, -14.836], [2.755, 6.384, -14.883], [-3.918, 10.603, -14.804], [-5.206, 5.284, -14.824], [-0.021, 4.557, -14.729], [0.898, 9.479, -14.736], [0.454, 7.074, -14.315], [-2.433, 5.281, -14.154], [-7.487, 6.306, -14.13], [-4.473, 7.942, -13.996], [-0.636, 1.669, -13.905], [-8.542, 7.257, -12.097], [0.187, 6.928, -12.029], [-4.442, 11.55, -11.961], [-4.399, 4.376, -11.973], [-4.321, 7.083, -11.88], [0.066, 4.22, -11.774], [-2.109, 8.024, -10.776], [-2.259, 10.756, -10.717], [2.316, 7.99, -10.609], [-2.229, 3.593, -10.636], [-6.473, 7.94, -10.608], [-6.4, 10.589, -10.532], [-2.194, 11.467, -8.151], [-2.17, 7.117, -8.221], [-2.198, 4.453, -8.136], [2.178, 4.429, -8.069], [2.184, 7.081, -8.114], [-6.544, 7.026, -8.107], [-0.012, 10.631, -6.89], [-0.013, 7.967, -6.916], [-4.344, 10.594, -6.868], [-4.341, 7.938, -6.925], [-0.026, 3.553, -6.894], [0.002, 0.893, -6.885], [0.0, 7.088, -4.391], [0.0, 4.424, -4.391], [-4.346, 7.088, -4.391], [-4.346, 4.424, -4.391], [-4.346, 14.177, -4.391], [-4.346, 11.513, -4.391], [-2.173, 3.544, -3.136], [2.173, 7.968, -3.136], [-2.173, 10.633, -3.136], [-2.173, 7.968, -3.136], [-6.519, 10.633, -3.136], [-6.519, 7.968, -3.136], [2.173, 7.088, -0.627], [2.173, 4.424, -0.627], [-2.173, 7.088, -0.627], [-2.173, 4.424, -0.627], [-6.519, 7.088, -0.627], [-2.173, 11.513, -0.627], [0.0, 3.544, 0.627], [0.0, 0.879, 0.627], [0.0, 10.633, 0.627], [0.0, 7.968, 0.627], [-4.346, 10.633, 0.627], [-4.346, 7.968, 0.627], [-4.346, 14.177, 3.136], [-4.346, 11.513, 3.136], [0.0, 7.088, 3.136], [0.0, 4.424, 3.136], [-4.346, 7.088, 3.136], [-4.346, 4.424, 3.136], [-6.519, 10.633, 4.391], [-6.519, 7.968, 4.391], [-2.173, 3.544, 4.391], [2.173, 7.968, 4.391], [-2.173, 10.633, 4.391], [-2.173, 7.968, 4.391], [-6.538, 7.12, 6.928], [-2.116, 11.522, 6.872], [2.182, 7.091, 6.872], [2.165, 4.401, 6.939], [-2.171, 7.139, 6.921], [-2.147, 4.428, 6.919], [0.001, 3.146, 7.702], [-4.275, 10.601, 8.058], [0.027, 10.605, 8.157], [-4.346, 7.97, 8.166], [0.026, 7.914, 8.164], [-0.042, 0.654, 8.232], [-4.533, 5.1, 10.374], [0.188, 6.329, 10.394], [-4.213, 10.904, 10.757], [-4.499, 7.997, 11.137], [-0.672, 2.832, 11.516], [-7.151, 8.542, 11.333], [-4.204, 13.416, 11.518], [-2.204, 5.077, 11.622], [-1.746, 7.828, 11.573], [-1.731, 10.537, 11.595], [2.135, 7.527, 11.661], [-4.614, 8.117, 13.616], [-3.474, 13.166, 13.796], [-2.843, 5.194, 13.832], [-1.52, 10.389, 13.817], [-0.888, 2.308, 13.84], [2.109, 4.19, 13.777], [-7.202, 8.621, 14.431], [2.556, 6.833, 14.541], [-3.996, 10.69, 14.518], [-2.048, 7.743, 14.549], [-5.25, 5.713, 14.601], [0.833, 9.632, 14.659], [-0.39, 4.871, 14.708], [-4.681, 8.208, 14.918], [0.231, 7.227, 14.884], [-3.489, 13.269, 15.078], [-0.983, 2.218, 15.115], [-2.848, 5.153, 15.13], [-1.574, 10.294, 15.117], [-7.2, 8.778, 16.815], [-4.131, 10.771, 16.854], [-5.323, 5.729, 16.92], [-0.335, 4.684, 17.016], [2.722, 6.663, 16.924], [0.87, 9.746, 16.972], [-2.242, 7.737, 16.927], [-3.47, 13.333, 17.562], [-0.987, 2.11, 17.564], [-2.835, 5.186, 17.579], [-4.758, 8.268, 17.379], [2.106, 4.17, 17.728], [0.263, 7.22, 17.431], [-1.64, 10.256, 17.517], [2.746, 6.689, 18.222], [0.862, 9.771, 18.262], [-5.327, 5.714, 18.212], [-7.21, 8.758, 18.126], [-0.383, 4.653, 18.31], [-2.246, 7.717, 18.214], [-4.093, 10.8, 18.158], [-3.478, 13.304, 20.063], [-0.99, 2.127, 20.014], [-2.86, 5.192, 20.113], [-4.705, 8.239, 19.898], [2.114, 4.172, 20.076], [0.247, 7.206, 19.926], [-1.606, 10.272, 20.007], [-5.356, 5.715, 20.649], [-7.201, 8.765, 20.565], [-0.346, 4.68, 20.723], [-2.215, 7.735, 20.655], [-4.124, 10.772, 20.607], [2.744, 6.695, 20.648], [0.904, 9.732, 20.686], [-3.467, 13.303, 21.356], [-0.978, 2.158, 21.305], [-2.843, 5.205, 21.398], [-4.704, 8.238, 21.187], [2.122, 4.198, 21.374], [0.267, 7.207, 21.218], [-1.603, 10.269, 21.29], [-5.31, 5.719, 23.058], [-7.163, 8.774, 23.008], [-0.362, 4.685, 23.141], [-2.219, 7.757, 23.056], [-4.072, 10.768, 23.034], [2.732, 6.745, 23.097], [0.879, 9.736, 23.074], [-2.819, 5.198, 23.936], [-4.688, 8.232, 23.654], [2.153, 4.23, 23.805], [0.219, 7.204, 23.668], [-1.56, 10.287, 23.754], [-3.45, 13.334, 23.88], [-0.99, 2.181, 23.674]]}}], "notes_on_the_results": {"notes": ["at electron barriers under 0.16 eV the Fermi level is inside r²SCAN's own conduction band, whose electrons may hold the barrier up", "in 2 of its 3 cells the two crystals have mixed, so the interface isn't abrupt: the barrier there is that of the mixed layer found, and not of the contact's own crystal and face, and the interface energy includes the heat of that reaction, as far as this thin cell and short search let it go", "the search could add or remove atoms at the chemical potentials given, as if from a reservoir, and the interface energy includes what that gained; had the two crystals been their only source, with pure elements left over, the same cells would give 0.54 J/m², or less if those elements reacted in turn", "the calculated gap is 0.2 to 0.4 eV narrower than the measured one"]}, "run_times": ["structure search with the learned potential PET-MAD, 5 runs (153 to 183 atoms): 623 to 1,772 s each on 16 vCPUs (AMD EPYC, Intel Xeon).", "r²SCAN relaxation in our DFT code, 3 runs (153 to 183 atoms): 344 to 394 s each on 16 vCPUs (AMD EPYC).", "r²SCAN single point in our DFT code (153 atoms): 590 s on 16 vCPUs (AMD EPYC).", "r²SCAN single point in our DFT code (166 atoms): 493 s on 16 vCPUs (Intel Xeon).", "r²SCAN single point in our DFT code (183 atoms): 117 s on 60 vCPUs (AMD EPYC)."]}